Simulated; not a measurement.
{"formula": "Sc12ZnAl3", "space_group": "P4/mmm", "property": "relaxed structure and formation energy", "method": {"name": "r²SCAN", "program": "dft", "known_error": "On alloys and other crystals with few anions or none in our tests, it missed measured formation enthalpies by 0.05 eV per atom and volumes by 1.5% on average. Its competing phases and elements may have used any of our builds. Put on one zero, their energies agreed within 0.13 meV per atom in nine of ten, but about one magnetic run in fifty ended in another state."}, "notes": ["A learned potential took the relaxation's first steps, and DFT finished it. No distortion of lower symmetry was looked for, except any that an order of spins or orbitals brings, so the crystal may be unstable against one.", "The hull is built from a list of measured and predicted phases of these elements, in the same method. Most of those were relaxed by a learned potential and then loosely by DFT, which in a few left the potential's cell as it was.", "In our tests the cohesive energies of 22 transition metals missed by 0.4 eV per atom on average, and a compound carries its elements' errors in proportion.", "The states at the Fermi level are averaged over about 0.1 eV.", "A label such as Sc1 counts that element's sites, in the structure's order.", "The formation energy is relative to hcp Sc (ferromagnetic in r²SCAN, unlike the real metal; the moments lower that metal by about 40 meV per Sc atom), hcp Zn and fcc Al.", "Our list of phases has no other structure of this formula, so none was compared.", "r²SCAN can give a metal moments that are too large, or that the real one lacks, and can choose the wrong order."], "caution": "Some of these results are doubtful; see the notes after them.", "structure": {"cell": {"a": 4.431, "c": 17.7}, "sites": [["Sc", "1a", 0, 0, 0], ["Sc", "1b", 0, 0, 0.5], ["Sc", "2g", 0, 0, 0.2481], ["Sc", "4i", 0, 0.5, 0.1236], ["Sc", "4i", 0, 0.5, 0.3745], ["Zn", "1c", 0.5, 0.5, 0], ["Al", "1d", 0.5, 0.5, 0.5], ["Al", "2h", 0.5, 0.5, 0.2481]], "relaxed_in": "r²SCAN", "before_relaxation": {"source": "a calculated one from the Alexandria database", "space_group": "P4/mmm", "cell": {"a": 4.418, "c": 17.669}, "sites": [["Sc", "1a", 0, 0, 0], ["Sc", "1b", 0, 0, 0.5], ["Sc", "2g", 0, 0, 0.249], ["Sc", "4i", 0, 0.5, 0.1243], ["Sc", "4i", 0, 0.5, 0.3747], ["Zn", "1c", 0.5, 0.5, 0], ["Al", "1d", 0.5, 0.5, 0.5], ["Al", "2h", 0.5, 0.5, 0.2487]]}}, "values": {"formation_energy_eV_per_atom": -0.222, "energy_above_hull_meV_per_atom": 55, "cohesive_energy_eV_per_atom": 4.01, "band_gap_eV": 0.0, "states_at_fermi_level_per_eV_per_atom": 0.87, "unenhanced_sommerfeld_coefficient_mJ_per_K2_per_mol_of_atoms": 2.06, "density_g_per_cm3": 3.28, "volume_Å3_per_atom": 21.72, "magnetic_order": "ferromagnetic", "kind_of_order_is_decided_in_this_method": false, "net_moment_μB_per_formula_unit": 6.36, "dimensions_of_bonding": 3, "is_polar": false, "nearest_neighbours_Å": {"Sc–Sc": 3.11, "Sc–Zn": 3.11, "Sc–Al": 3.12}, "neighbours": {"Sc1": "8 Sc at 3.11 Å and 4 Zn at 3.13 Å [cuboctahedron]", "Sc2, Sc3 and Sc5": "4 Al at 3.13 to 3.15 Å and 8 Sc at 3.12 to 3.15 Å [cuboctahedron]", "Sc4": "8 Sc (2 at 3.11, 2 at 3.12 and 4 at 3.13 Å), 2 Zn at 3.11 Å and 2 Al at 3.12 Å [cuboctahedron]", "Zn": "12 Sc (8 at 3.11 and 4 at 3.13 Å) [cuboctahedron]", "Al1 and Al2": "12 Sc at 3.12 to 3.15 Å [cuboctahedron]"}, "lowest_mixture_of_other_formulas": [{"formula": "Sc3Al", "space_group": "P6_3/mmc", "share_of_atoms": 0.75, "formation_energy_eV_per_atom": -0.295, "structure_is_from": "the Materials Project"}, {"formula": "Sc2Zn", "space_group": "Pnma", "share_of_atoms": 0.188, "formation_energy_eV_per_atom": -0.295, "structure_is_from": "OQMD"}, {"formula": "Sc", "share_of_atoms": 0.062}], "energy_above_that_mixture_meV_per_atom": 55}, "notes_on_the_results": {"notes": ["The magnetic order is undecided, since the lowest states are too close to rank with confidence."]}, "run_times": {"relaxation_and_ground_state": ["The learned potential PET-MAD, first guess at the structure, which DFT may not use (16 atoms): 9 s on 4 vCPUs (AMD EPYC).", "r²SCAN single point, 2 runs (16 atoms): 14 s (243 k-points, light settings) and 16 s (32 k-points, spin-polarised) on 4 vCPUs (AMD EPYC).", "r²SCAN single point, 37 runs (spin-polarised): from 9 s (16 atoms, 243 k-points, light settings) to 2.8 min (32 atoms, 100 k-points, light settings) on 16 vCPUs, summing to 31 min.", "r²SCAN relaxation, 5 runs (spin-polarised): from 26 s (16 atoms, 144 k-points, 5 steps) to 2.6 min (32 atoms, 384 k-points, 2 steps) on 16 vCPUs (AMD EPYC), summing to 8.9 min.", "r²SCAN single point, 2 runs (16 atoms, 243 k-points, spin-polarised, light settings): 94 s to 3.3 min each on 16 vCPUs.", "r²SCAN single point with band energies (16 atoms, 768 k-points, bands at 100 k-points, spin-polarised): 63 s on 16 vCPUs (AMD EPYC).", "Together these used 12 vCPU-hours."]}}